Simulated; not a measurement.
{"film": "amorphous Al₂O₃", "gas": "H₂O", "method": "Plane-wave PAW DFT in VASP 6.6.1, at Γ, in fixed periodic cells with one neutral molecule or atom of the gas. The learned potential PET-MAD-S 1.6, with D3, proposed the sites and paths, and chose the optimiser's steps. Any structure here was then relaxed on r²SCAN+rVV10's own forces, with a cutoff of 400 eV and VASP's standard PAW datasets for most non-metals. Those settings also gave the vibrations, and leave multiple bonds such as N₂'s about 1% too long. Energies are single points at those structures, with more accurate datasets and a cutoff of 600 eV, in r²SCAN+rVV10, rev-vdW-DF2, PBE0-D3(BJ) and r²SCAN. The last lacks long-range dispersion, and any of them may prefer another site or path than the first's. Spin is assumed to be absent. Energies have no zero-point or thermal term, unless they say so.", "cells": "The film is modelled by 6 periodic cells, with no surface, which were chosen from 8 for a low energy and a wide gap. First the learned potential PET-MAD-S 1.6 quenched them from the melt at a median of about 60 K/ps, with springs to keep hot anions from pairing. r²SCAN, in an earlier build of our DFT code, then aged each by keeping whichever of over 100 local disturbances lowered it, and r²SCAN+rVV10 relaxed it to zero stress. This case tried 5 of them, with their atoms relaxed again in VASP.", "check_against_measurements": "This case has no verdict of its own. r²SCAN+rVV10's medians, with zero-point energy, were compared with measurements by marks that were set beforehand. Plain, melt-quenched amorphous SiO₂ passes, against silica glass. For He, Ne, H₂, O₂, Ar and N₂ the barriers to diffusion are off by 0.11 eV (14%) on average, and the permeabilities, at 200 to 1,000 °C, by a factor of 5. With Kr too, the permeabilities' activation energies are off by 0.16 eV (19%). Ar's barriers are too high, and O₂'s and N₂'s too low. SiO₂ of ordinary density that was built by bond switching is too open: its permeabilities are about 30 times too high, and their activation energies just miss their mark of 25%. A looser set of four barriers to diffusion, whose real films may differ from these cells, is off by 44%, and misses its mark of 35%. He's in amorphous ZrSiO₄ is within 1%, and water's is too low by under 10% in SiO₂ and by about a quarter in porous SiCOH, but H₂'s in hydrogenated carbon is six times too high. Against membranes that probably have pores or defects, with no mark, the activation energies of He and H₂ in SiC:H are six to eight times too high, and in the most methylated SiCOH, He's is about 20% too high and CO₂'s a third of the measured one. So a deposited film may pass a gas far more easily than these cells do.", "known_errors": "These are of the barrier to permeation in r²SCAN+rVV10, with percentages of the values' mean size. A case's cells scatter by 0.42 eV (37%) on average, as a standard deviation, so a median of five is itself rough. In cells of 22 films, nearly all of light elements, eight k-points or single points in a second code (our DFT code) each moved it by under 0.01 eV (under 1%) on average. Relaxing at the final settings moved it by 0.02 eV (1%), mostly through one cell that fell by a fifth. In the learned potential, eight copies of the cell with one molecule lowered it by 0.04 eV (3%) on average, and by up to 0.12 eV, in the 20 that converged. A harder search from another seed gave the same value, to 0.03 eV, in 24 of 28 cells, a lower one in two, a higher one in one, and no path in one. ", "film_alone": {"atoms_in_a_cell": {"Al": 44, "O": 66}, "density_g_per_cm3": 3.18, "median_gap_at_Γ_eV": {"r²SCAN+rVV10": 4.31, "rev-vdW-DF2": 3.71, "PBE0-D3(BJ)": 6.23, "r²SCAN": 4.39}}, "definitions": "A cell's path is the lowest that was found on which the gas can go on without end, in any one direction, through the periodic film. A window is a narrow place between two voids, and a top is a maximum of the energy along a path. The barrier to permeation is the highest top's energy minus the free gas's, and is negative where the whole path lies below that. The barrier to diffusion is that top's energy minus the cell's lowest site's, for a gas that has come to equilibrium among the sites. The gas has to stay whole, with no new covalent bond, though it may bind to a metal's ion, and H₂O, NH₃, HF and H₂ to any cation. Nothing here includes pinholes, cracks, grain boundaries, pores wider than a cell or transport after a reaction, any of which can carry far more in a real film. The potential searched the windows, dropping any hop in which the gas reacts, and it alone shows that a path joins up. DFT converged those of its tops that could be the highest, and their rivals, and then relaxed to both sides of the highest. A ring is a loop of the film's bonds at that top. The gas is followed in straight lines from the top to the minima on both sides, and may cross the smallest ring well before or after the top, which counts only if that ring is still whole. A larger ring is also named if one was found around the gas at the top. A top's lowest vibration is taken for the one along the path, and is left out. The gas's vibrations are harmonic, with the film held. One whose force constant is negative or under 0.05 eV/Å² is listed as soft, and is raised to that wherever it's used. The film's strain energy is that of its atoms as they stand, with the gas taken away, minus the relaxed film's. Two of the film's atoms count as bonded up to 0.33 Å beyond their covalent radii's sum, but not a metal to a metal, Si or Ge, nor two cations that only share an edge. A bond is listed as broken or made only if their distance also changes by more than 0.5 Å.", "cells_with_a_value": 1, "doubts": ["Some of these results are doubtful; see the notes after them."], "median_barrier_to_permeation_eV": {"r²SCAN+rVV10": 1.99, "rev-vdW-DF2": 2.27, "PBE0-D3(BJ)": 2.04, "r²SCAN": 2.24}, "methods_with_dispersion_agree_on_that": {"on_the_sign": true, "spread_eV": 0.28, "as_a_percent_of_r²SCAN+rVV10's": 14}, "median_barrier_to_diffusion_eV": {"r²SCAN+rVV10": 3.22, "rev-vdW-DF2": 3.23, "PBE0-D3(BJ)": 3.22, "r²SCAN": 3.21}, "r²SCAN+rVV10's_medians_with_the_gas's_zero-point_energy_eV": {"permeation": 2.15, "diffusion": 3.24}, "rough_permeability": {"about": "By transition-state theory at each cell's highest top alone: (kT/h) × (q_top/q_gas) × exp(−E/kT) × L²/(3V) ÷ RT. E is the barrier to permeation with no zero-point energy, L the path's repeat and V the cell's volume. q_top is the partition function of the gas's vibrations there, less the lowest, and q_gas the free ideal gas's in a unit volume, both from the bottoms of their wells. Every method takes r²SCAN+rVV10's vibrations. For a dilute gas, the flux through a film is this times the difference in pressure, divided by the thickness. It leaves out other paths and tops, tunnelling, the film's own motion and any change in the film on heating. It's therefore uncertain by a power of ten at best, and by many where the barrier is high, the film is cold or the cells differ. At 25 °C the median cell's lowest site would be half full at about 1e-6 Pa, above which the gas isn't dilute and this may not hold.", "median_log10_of_mol_per_m_s_Pa": {"25 °C": {"r²SCAN+rVV10": -51.8, "rev-vdW-DF2": -56.4, "PBE0-D3(BJ)": -52.5, "r²SCAN": -56.0}, "200 °C": {"r²SCAN+rVV10": -38.6, "rev-vdW-DF2": -41.6, "PBE0-D3(BJ)": -39.1, "r²SCAN": -41.3}, "400 °C": {"r²SCAN+rVV10": -32.0, "rev-vdW-DF2": -34.0, "PBE0-D3(BJ)": -32.3, "r²SCAN": -33.8}}, "r²SCAN+rVV10's_in_each_cell": {"25 °C": [-51.8], "200 °C": [-38.6], "400 °C": [-32.0]}}, "by_cell": {"cell 3": {"search": "The potential tried 70 windows and relaxed 18 hops among 42 sites, in 19,300 force calls. The path repeats after 10.4 Å. DFT was run at 1 of its 11 tops, and at 0 of rival paths.", "highest_top": {"energy_above_the_free_gas_eV": {"r²SCAN+rVV10": 1.99, "rev-vdW-DF2": 2.27, "PBE0-D3(BJ)": 2.04, "r²SCAN": 2.24}, "r²SCAN+rVV10": {"it_is": "a converged saddle", "zero-point_energy_above_the_free_gas's_eV": 0.16, "gas's_wavenumbers_per_cm": [340, 400, 500, 990, 1370, 1380, 3200, 3640], "gas's_bonds_Å": [0.974, 0.996], "nearest_contacts_Å": "H···O 1.87, O···Al 1.92, H···Al 1.94, H···O 1.95, H···O 2.09, H···O 2.22", "gas's_Bader_charge": -0.1, "from_its_centre_to_the_untouched_film's_nearest_atom_Å": 1.7, "film's_largest_move_Å": "O 0.66", "film's_strain_energy_eV": 1.24, "film's_bonds_changed": "none", "gas's_atoms_from_its_centre_Å": "O 0.00 -0.04 0.06; H 0.47 -0.19 -0.81; H -0.50 0.78 -0.09", "film's_atoms_within_4_Å_of_that_centre": "Al 1.66 0.64 0.74; Al -1.04 -1.20 -1.48; O -0.68 0.45 -2.14; O 1.64 -1.13 1.31; O 1.66 1.69 -0.79; O 0.62 1.81 1.63; O -1.91 0.87 1.46; O -0.84 -2.41 -0.07; O 0.82 -1.85 -1.76; Al 0.56 1.67 -2.29; Al 0.30 -1.83 2.32; O -2.76 -0.75 -0.83; Al -2.96 0.82 -0.03; Al -0.64 1.22 2.77; O -0.15 -0.38 3.21; Al 0.74 -3.22 -0.52; Al 0.21 3.36 1.00; O -1.32 3.36 0.09; O 3.18 0.66 1.60; O -1.15 -2.91 2.42; Al 2.77 -0.78 2.74; O -1.63 -2.25 -2.85"}}, "barrier_to_diffusion_eV": {"r²SCAN+rVV10": 3.22, "rev-vdW-DF2": 3.23, "PBE0-D3(BJ)": 3.22, "r²SCAN": 3.21}}}, "notes_on_the_results": {"doubts": ["The gas broke up or bonded to the film in 294 of the learned potential's 860 relaxations to a site, and in r²SCAN+rVV10's runs at 9 of 20 sites and tops. Those runs are left out. Many starts force it into tight places, so that share isn't a likelihood. Such a reaction could hold it more tightly, or carry it through in another form. A path also has to go round any hop in which it reacts, which can make the barrier far higher.", "There is no value in cells 1 and 2. The learned potential found no endless path on which the gas that it was shown stays whole, so DFT had none to try.", "There is no value in cell 4. r²SCAN+rVV10 was run at 8 of the proposed tops, which left no path whose highest top it had converged. The gas reacted at 8.", "There is no value in cell 5. r²SCAN+rVV10 was run at 1 of the proposed tops, which left no path whose highest top it had converged. The gas reacted at 1.", "A cell with no path may be one of the higher ones, which would leave the medians too low.", "In r²SCAN+rVV10 the gas reacts with the film on its way down from cell 3's highest top. That top is still counted, but the gas wouldn't stay whole on that path.", "The search in cell 3 stopped at its limit, so a lower path is more likely to have been missed there."]}, "run_times": ["r²SCAN+rVV10 relaxation and vibrations of the free gas, in VASP (3 atoms): 507 s on 16 vCPUs (Intel Xeon).", "single points in r²SCAN+rVV10, then rev-vdW-DF2, then r²SCAN, then PBE0-D3(BJ), in VASP, 12 runs (3 to 113 atoms): 158 to 1,920 s each on 16 vCPUs (AMD EPYC, Intel Xeon).", "r²SCAN+rVV10 relaxation of the film alone, in VASP, 9 runs (110 atoms): 95 to 400 s each on 16 vCPUs (AMD EPYC, Intel Xeon).", "the search for sites and paths with the learned potential PET-MAD-S 1.6, 5 runs (113 atoms): 1,792 to 12,484 s each on 16 vCPUs (AMD EPYC).", "r²SCAN+rVV10 relaxation of the gas at a site, in VASP, 10 runs (113 atoms): 136 to 213 s each on 16 vCPUs (AMD EPYC, Intel Xeon).", "single points in r²SCAN+rVV10, in VASP, 6 runs (110 atoms): 159 to 352 s each on 16 vCPUs (AMD EPYC, Intel Xeon).", "r²SCAN+rVV10 vibrations of the gas in the held film, in VASP, 6 runs (113 atoms): 671 to 1,031 s each on 16 vCPUs (AMD EPYC, Intel Xeon).", "r²SCAN+rVV10 search for the saddle at a top, in VASP, 10 runs (113 atoms): 262 to 842 s each on 16 vCPUs (AMD EPYC, Intel Xeon).", "r²SCAN+rVV10 relaxations from both sides of the highest top, in VASP (113 atoms): 626 s on 16 vCPUs (Intel Xeon)."]}